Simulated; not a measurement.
{"formula": "SbSiTe3", "space_group": "R-3", "property": "effective masses", "method": {"name": "r²SCAN+rVV10 without spin–orbit coupling or phonons, as the bare bands' conductivity masses, averaged over each edge's carriers at 300 K", "program": "The DFT code and BoltzTraP2 26.3.1", "known_error": "In our tests against HSE06 with spin–orbit coupling, r²SCAN's mean masses were 8% off for the electrons of 12 semiconductors and 13% off for the holes of nine, which were mostly too light."}, "notes": ["A carrier's mass is the harmonic mean over directions.", "The distance to the next band is the least at one k-point, among the states within 0.1 eV of the edge.", "Spin–orbit coupling on its heavy atoms can change the masses markedly.", "Coordinates of k are in the reciprocal axes of the conventional cell.", "The remaining notes are on the crystal's structure and ground state.", "Without spin–orbit coupling, a narrow gap in r²SCAN+rVV10 of a compound of Sb, Te, Hg or Tl can be too wide as well as too narrow.", "With spin–orbit coupling a gap in r²SCAN+rVV10 is usually too narrow, so it needn't be nearer the real one than the gap without."], "values": {"electron_mass_mₑ": 0.16, "electron_masses_by_direction_mₑ": {"in the ab plane": 0.13, "along c": 0.4}, "electron_density_of_states_mass_mₑ": 0.17, "effective_density_of_conduction_states_at_300_K_per_cm3": 1.8e+18, "conduction_bottom_at": "zone-boundary point k = (0, 0, 1.5)", "distance_to_the_next_conduction_band_eV": 0.46, "hole_mass_mₑ": 0.58, "hole_masses_by_direction_mₑ": {"in the ab plane": 0.76, "along c": 0.4}, "hole_density_of_states_mass_mₑ": 1.5, "effective_density_of_valence_states_at_300_K_per_cm3": 4.5e+19, "valence_top_at": "near k = (0.05, 0.04, 1.48)", "distance_to_the_next_valence_band_eV": 0.94}, "structure": {"cell": {"a": 7.204, "c": 21.635}, "sites": [["Sb", "6c", 0, 0, 0.1665], ["Si", "6c", 0, 0, 0.4468], ["Te", "18f", -0.0002, 0.3321, 0.5904]], "relaxed_in": "r²SCAN+rVV10", "starting_structure": "a calculated one from the Open Quantum Materials Database"}, "ground_state": {"method": "r²SCAN+rVV10", "program": "dft", "energy_above_hull_meV_per_atom": 0, "magnetic_order": "none"}, "notes_on_the_results": {"notes": ["The valence band comes within 0.02 eV of its top at the zone-boundary point k = (0, 0, 1.5) too."]}, "run_times": {"this_property": ["r²SCAN+rVV10 single point with band energies, 6 runs (10 atoms, 81 k-points): from 9 s (bands at 35 k-points) to 28 s (bands at 248 k-points) on 16 vCPUs, summing to 1.9 min.", "r²SCAN+rVV10 single point with band energies (10 atoms, 81 k-points, bands at 1 k-point): 19 s on 4 vCPUs (AMD EPYC).", "BoltzTraP2, band interpolation and Boltzmann transport (10 atoms, 2 bands, 767 irreducible k-points): 27 s on 4 vCPUs (AMD EPYC).", "Together these used 34 vCPU-minutes."]}}